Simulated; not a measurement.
{"material": "MoSi₂ on GaSb(001)", "family": "semiconductors under one contact", "design": {"semiconductor": "GaSb", "face": "(001)", "contact": "MoSi2"}, "name": "MoSi₂ on GaSb(001)", "semiconductor": "GaSb", "semiconductor_face": "(001)", "contact": "MoSi2", "contact_structure": "MoSi₂ type", "contact_space_group": "I4/mmm", "spin": "none, so any magnetic order is left out", "terminating_element": null, "segregated_element": null, "method": "Periodic cells of alternating semiconductor and contact, each with two interfaces and its own orientation of the contact, which takes the strain. The learned potential PET-MAD chose each cell's endings and arrangement. Our DFT code then relaxed all but the semiconductor's middle in r²SCAN (PAW, 480 eV). A barrier joins r²SCAN's Fermi level to the bulk's HSE06 band edges through the electrostatic potential in that middle, with spin–orbit coupling in the valence edge. It and the interface energy are means of the cell's two interfaces. The interface energy is against the bulk semiconductor and the strained contact, whose strain energy is the learned potential's, at the chemical potentials given, and against the pure element for any added atoms. A relaxation has settled once its forces are under 0.12 eV/Å and the next step promises under 0.03 eV, or once they are under 0.35 eV/Å and two steps have gained under 0.03 eV.", "check_against_measurements": {"summary": "The calculated electron barriers were compared with 84 published values, for cleanly laid metals and a few silicides on 16 semiconductors, and their difference between two semiconductors under one contact was 0.42 eV off (root mean square), or 0.38 eV without two partly finished cases. Diamond, SiC, GaN and ZnO were then set aside, as their barriers had been 0.6 to 1.2 eV off in separate checks of changing the contact, and on the other eleven it was 0.30 eV off, against 0.58 eV for predicting none, with barriers that were 0.16 eV too low on average, and nearly 0.4 eV on ZnS, ZnTe and CdTe. The difference between two contacts on one III–V crystal was worse than predicting none, and so was that between two nitrides or other such compounds on Si or Ge. On Ge, counting a later comparison, six of the seven contacts that were calculated under 0.35 eV measure 0.49 to 0.60. The ordered alloys, InAs, GaSb, AlSb, AlP, BP, BAs, BeTe, CdSe, the polar faces of CdS, compound contacts on any of these but Si and Ge, hole barriers, interface energies and the effect of changing the face are unchecked.", "properties": {"electron barrier": {"bar": "missed, with an error in a change of 0.42 eV, against a bar of 0.40 and 1.50 for predicting no change, once two partly finished cases are counted", "least_change_taken_as_resolved": "0.45 eV"}}, "failed": {"a barrier's change between two contacts on one III–V crystal": "an error in a change of 0.22 eV, against a bar of 0.40 and 0.17 for predicting no change", "a barrier's change between two nitrides or other such compounds on Si or Ge": "an error in a change of 0.36 eV, against a bar of 0.40 and 0.26 for predicting no change"}}, "notes": ["with one cell, the barrier is that of the arrangement found, and another search could give a different one", "every interface is clean and at 0 K; the search lets the outer 3 to 4 Å of each crystal mix, which for a reactive metal can take up most or all of the contact, as that may be only 11 Å thick", "the search is short and can miss the lowest arrangement, and the barriers have no image lowering or band bending", "the k-mesh is shifted to leave out the zone's centre, so states at a band's very edge aren't sampled; a negative barrier means that the Fermi level lies in the band, and its size is rough", "VASP supplied the band edges' small steps from the k-mesh to the true extrema, and the spin–orbit shift"], "electron_barrier_eV": 0.52, "hole_barrier_eV": 0.02, "hse06_band_gap_eV": 0.54, "interface_energy_J_per_m2": 2.0, "values_are": "means over the cells", "cells_without_a_result": 0, "barrier_standard_error_eV": 0.14, "barrier_standard_error_is": "from the 0.14 eV by which such a contact's cells usually scatter", "chemical_potentials_against_the_elements_eV": {"Ga": -0.23, "Sb": -0.23, "Mo": -0.71, "Si": -0.35}, "cells": [{"contact_face": "(001)", "contact_strains_percent": [0.9, 0.9], "area_angstrom2": 94.0, "formula": "Ga45Mo36Sb40Si66", "electron_barrier_eV": 0.52, "hole_barrier_eV": 0.02, "interface_energy_J_per_m2": 2.0, "k_mesh": [4, 4, 1], "largest_force_eV_per_angstrom": 0.032, "relaxation_settled": true, "thickest_mixed_layer_angstrom": 0.0, "contact_atoms": 102, "contact_atoms_over_3.6_angstrom_from_the_semiconductors": 67, "structure_from_the_learned_potential": {"lattice_angstrom": [[4.336, 8.672, 0.0], [-8.672, 4.336, 0.0], [2.841, 0.862, 40.885]], "species": ["Si", "Si", "Si", "Si", "Si", "Si", "Si", "Si", "Si", "Mo", "Mo", "Mo", "Mo", "Mo", "Mo", "Mo", "Mo", "Mo", "Si", "Si", "Si", "Si", "Si", "Ga", "Ga", "Ga", "Ga", "Ga", "Ga", "Sb", "Sb", "Sb", "Sb", "Sb", "Ga", "Ga", "Ga", "Ga", "Ga", "Sb", "Sb", "Sb", "Sb", "Sb", "Ga", "Ga", "Ga", "Ga", "Ga", "Sb", "Sb", "Sb", "Sb", "Sb", "Ga", "Ga", "Ga", "Ga", "Ga", "Sb", "Sb", "Sb", "Sb", "Sb", "Ga", "Ga", "Ga", "Ga", "Ga", "Sb", "Sb", "Sb", "Sb", "Sb", "Ga", "Ga", "Ga", "Ga", "Ga", "Sb", "Sb", "Sb", "Sb", "Sb", "Ga", "Ga", "Ga", "Ga", "Ga", "Sb", "Sb", "Sb", "Sb", "Sb", "Ga", "Ga", "Ga", "Ga", "Ga", "Sb", "Sb", "Sb", "Sb", "Sb", "Ga", "Ga", "Ga", "Ga", "Si", "Si", "Si", "Si", "Si", "Si", "Si", "Mo", "Mo", "Mo", "Mo", "Mo", "Mo", "Mo", "Mo", "Mo", "Si", "Si", "Si", "Si", "Si", "Si", "Si", "Si", "Si", "Si", "Si", "Si", "Si", "Si", "Si", "Si", "Si", "Si", "Mo", "Mo", "Mo", "Mo", "Mo", "Mo", "Mo", "Mo", "Mo", "Si", "Si", "Si", "Si", "Si", "Si", "Si", "Si", "Si", "Si", "Si", "Si", "Si", "Si", "Si", "Si", "Si", "Si", "Mo", "Mo", "Mo", "Mo", "Mo", "Mo", "Mo", "Mo", "Mo", "Si", "Si", "Si", "Si", "Si", "Si", "Si", "Si", "Si"], "cartesian_positions_angstrom": [[0.43, 8.958, -15.212], [-1.004, 6.078, -15.202], [0.458, 1.716, -15.2], [-5.346, 4.622, -15.194], [1.898, 4.617, -15.196], [3.332, 7.52, -15.129], [-2.456, 3.191, -15.118], [-2.433, 10.397, -15.114], [-3.902, 7.513, -15.11], [1.141, 6.8, -13.964], [-1.72, 1.018, -13.954], [-1.673, 8.213, -13.946], [-7.509, 3.919, -13.94], [-0.237, 3.908, -13.94], [-4.65, 9.685, -13.922], [-3.174, 5.361, -13.916], [-4.605, 2.446, -13.904], [-6.116, 6.769, -13.907], [-0.895, 5.994, -12.728], [0.509, 8.976, -12.732], [-5.342, 4.588, -12.722], [0.356, 1.744, -12.686], [1.9, 4.699, -12.647], [-4.062, 7.571, -12.475], [-2.387, 3.178, -12.412], [-2.482, 10.384, -12.423], [3.289, 7.436, -12.383], [-6.561, 6.435, -11.075], [-2.414, 6.485, -10.951], [2.214, 8.824, -10.265], [-6.415, 4.034, -10.009], [-2.141, 8.894, -9.957], [2.12, 4.454, -9.941], [-2.267, 4.144, -9.834], [-0.013, 0.058, -8.576], [0.121, 8.624, -8.532], [-4.318, 8.773, -8.433], [-0.037, 4.312, -8.413], [-4.413, 4.274, -8.32], [0.015, 10.754, -6.872], [-4.341, 6.538, -6.919], [-4.35, 10.931, -6.91], [0.015, 2.144, -6.904], [-0.011, 6.505, -6.917], [2.168, 6.504, -5.366], [-2.168, 2.168, -5.366], [-2.168, 6.504, -5.366], [-2.168, 10.84, -5.366], [-6.504, 6.504, -5.366], [2.168, 8.672, -3.833], [-2.168, 4.336, -3.833], [-2.168, 8.672, -3.833], [-6.504, 4.336, -3.833], [-6.504, 8.672, -3.833], [-4.336, 8.672, -2.3], [0.0, 0.0, -2.3], [0.0, 4.336, -2.3], [0.0, 8.672, -2.3], [-4.336, 4.336, -2.3], [-4.336, 10.84, -0.766], [0.0, 2.168, -0.766], [0.0, 6.504, -0.766], [0.0, 10.84, -0.766], [-4.336, 6.504, -0.766], [-2.168, 6.504, 0.766], [-2.168, 10.84, 0.766], [-6.504, 6.504, 0.766], [2.168, 6.504, 0.766], [-2.168, 2.168, 0.766], [-2.168, 8.672, 2.3], [-6.504, 4.336, 2.3], [-6.504, 8.672, 2.3], [2.168, 8.672, 2.3], [-2.168, 4.336, 2.3], [0.0, 4.336, 3.833], [0.0, 8.672, 3.833], [-4.336, 4.336, 3.833], [-4.336, 8.672, 3.833], [0.0, 0.0, 3.833], [0.0, 6.504, 5.366], [0.0, 10.84, 5.366], [-4.336, 6.504, 5.366], [-4.336, 10.84, 5.366], [0.0, 2.168, 5.366], [-6.498, 6.534, 6.891], [2.166, 6.528, 6.907], [-2.177, 2.147, 6.913], [-2.169, 6.462, 6.92], [-2.163, 10.829, 6.902], [-6.406, 4.358, 8.387], [-6.492, 8.699, 8.438], [-2.254, 8.645, 8.434], [2.16, 8.671, 8.481], [-2.157, 4.29, 8.485], [-4.23, 12.954, 9.878], [-0.102, 8.696, 9.952], [0.042, 4.26, 9.995], [-4.301, 4.434, 10.071], [-4.392, 8.646, 10.081], [-0.175, 6.457, 11.442], [0.285, 2.048, 11.483], [-0.198, 10.85, 11.5], [-4.055, 10.913, 11.528], [-4.567, 6.554, 11.77], [-2.139, 1.789, 12.507], [2.174, 6.487, 12.569], [-3.137, 7.612, 13.869], [-1.777, 10.54, 13.873], [-7.616, 6.254, 14.107], [-0.404, 6.197, 14.121], [-6.108, 9.04, 14.147], [1.111, 8.982, 14.155], [-4.627, 11.963, 14.178], [-1.717, 3.452, 14.186], [-4.651, 4.797, 14.204], [1.849, 6.912, 15.369], [-6.834, 4.086, 15.362], [-1.067, 1.139, 15.377], [-1.018, 8.353, 15.376], [-5.433, 6.922, 15.391], [0.393, 4.049, 15.398], [-3.962, 9.817, 15.418], [-3.909, 2.608, 15.421], [-2.504, 5.46, 15.443], [-1.767, 10.55, 16.582], [-3.226, 7.648, 16.597], [1.106, 9.088, 16.655], [-7.558, 6.2, 16.655], [-6.091, 9.099, 16.665], [-4.657, 11.978, 16.664], [-0.329, 6.225, 16.67], [-1.788, 3.314, 16.675], [-4.667, 4.75, 16.681], [-3.952, 2.587, 17.947], [-1.05, 1.144, 17.949], [-6.834, 4.034, 17.938], [-1.063, 8.383, 17.939], [1.84, 6.928, 17.961], [-3.928, 9.814, 17.943], [-2.501, 5.493, 17.964], [0.392, 4.039, 17.956], [-5.389, 6.931, 17.946], [-1.774, 10.542, 19.237], [1.116, 9.095, 19.241], [-4.664, 11.987, 19.237], [-3.221, 7.651, 19.243], [-0.329, 6.208, 19.247], [-6.111, 9.096, 19.244], [-4.67, 4.759, 19.244], [-1.776, 3.312, 19.25], [-7.559, 6.204, 19.24], [-3.946, 2.593, 20.522], [-1.054, 1.149, 20.518], [-6.832, 4.036, 20.518], [-1.054, 8.377, 20.52], [1.838, 6.93, 20.52], [-3.94, 9.819, 20.514], [-2.5, 5.485, 20.52], [0.392, 4.039, 20.524], [-5.388, 6.929, 20.516], [-1.773, 10.544, 21.84], [1.113, 9.1, 21.844], [-4.665, 11.99, 21.838], [-3.219, 7.653, 21.836], [-0.331, 6.209, 21.845], [-6.112, 9.099, 21.84], [-4.667, 4.759, 21.845], [-1.778, 3.316, 21.846], [-7.556, 6.207, 21.839], [-3.942, 9.819, 23.103], [-1.054, 8.373, 23.114], [1.835, 6.93, 23.104], [-5.388, 6.927, 23.103], [-2.499, 5.482, 23.115], [0.39, 4.041, 23.11], [-6.834, 4.037, 23.104], [-3.944, 2.591, 23.115], [-1.054, 1.15, 23.107], [-1.767, 10.544, 24.423], [1.101, 9.105, 24.419], [-4.655, 11.99, 24.394], [-3.214, 7.657, 24.401], [-0.334, 6.206, 24.422], [-6.119, 9.095, 24.405], [-4.673, 4.744, 24.416], [-1.771, 3.319, 24.422], [-7.556, 6.215, 24.404]]}, "structure_relaxed_in_r2scan": {"lattice_angstrom": [[4.336, 8.672, 0.0], [-8.672, 4.336, 0.0], [2.841, 0.823, 40.893]], "species": ["Si", "Si", "Si", "Si", "Si", "Si", "Si", "Si", "Si", "Mo", "Mo", "Mo", "Mo", "Mo", "Mo", "Mo", "Mo", "Mo", "Si", "Si", "Si", "Si", "Si", "Ga", "Ga", "Ga", "Ga", "Ga", "Ga", "Sb", "Sb", "Sb", "Sb", "Sb", "Ga", "Ga", "Ga", "Ga", "Ga", "Sb", "Sb", "Sb", "Sb", "Sb", "Ga", "Ga", "Ga", "Ga", "Ga", "Sb", "Sb", "Sb", "Sb", "Sb", "Ga", "Ga", "Ga", "Ga", "Ga", "Sb", "Sb", "Sb", "Sb", "Sb", "Ga", "Ga", "Ga", "Ga", "Ga", "Sb", "Sb", "Sb", "Sb", "Sb", "Ga", "Ga", "Ga", "Ga", "Ga", "Sb", "Sb", "Sb", "Sb", "Sb", "Ga", "Ga", "Ga", "Ga", "Ga", "Sb", "Sb", "Sb", "Sb", "Sb", "Ga", "Ga", "Ga", "Ga", "Ga", "Sb", "Sb", "Sb", "Sb", "Sb", "Ga", "Ga", "Ga", "Ga", "Si", "Si", "Si", "Si", "Si", "Si", "Si", "Mo", "Mo", "Mo", "Mo", "Mo", "Mo", "Mo", "Mo", "Mo", "Si", "Si", "Si", "Si", "Si", "Si", "Si", "Si", "Si", "Si", "Si", "Si", "Si", "Si", "Si", "Si", "Si", "Si", "Mo", "Mo", "Mo", "Mo", "Mo", "Mo", "Mo", "Mo", "Mo", "Si", "Si", "Si", "Si", "Si", "Si", "Si", "Si", "Si", "Si", "Si", "Si", "Si", "Si", "Si", "Si", "Si", "Si", "Mo", "Mo", "Mo", "Mo", "Mo", "Mo", "Mo", "Mo", "Mo", "Si", "Si", "Si", "Si", "Si", "Si", "Si", "Si", "Si"], "cartesian_positions_angstrom": [[0.406, 9.002, -15.204], [-1.012, 6.107, -15.189], [0.449, 1.751, -15.168], [-5.357, 4.658, -15.172], [1.893, 4.65, -15.169], [3.318, 7.566, -15.121], [-2.464, 3.24, -15.122], [-2.451, 10.425, -15.111], [-3.917, 7.558, -15.125], [1.135, 6.846, -13.923], [-1.742, 1.066, -13.945], [-1.702, 8.238, -13.964], [-7.534, 3.922, -13.89], [-0.242, 3.939, -13.902], [-4.641, 9.728, -13.896], [-3.174, 5.426, -13.895], [-4.631, 2.504, -13.854], [-6.127, 6.792, -13.883], [-0.928, 6.033, -12.733], [0.476, 9.02, -12.755], [-5.354, 4.683, -12.704], [0.342, 1.742, -12.66], [1.939, 4.702, -12.609], [-4.087, 7.612, -12.453], [-2.389, 3.267, -12.376], [-2.519, 10.337, -12.333], [3.285, 7.428, -12.328], [-6.552, 6.418, -11.076], [-2.482, 6.421, -10.97], [2.321, 8.834, -10.24], [-6.473, 3.98, -10.018], [-2.104, 8.866, -9.993], [2.147, 4.462, -9.942], [-2.274, 4.059, -9.814], [0.001, 0.024, -8.498], [0.166, 8.627, -8.556], [-4.273, 8.752, -8.439], [-0.021, 4.297, -8.416], [-4.448, 4.236, -8.33], [0.012, 10.738, -6.868], [-4.34, 6.514, -6.932], [-4.344, 10.891, -6.888], [0.02, 2.143, -6.887], [-0.009, 6.5, -6.928], [2.168, 6.504, -5.366], [-2.168, 2.168, -5.366], [-2.168, 6.504, -5.366], [-2.168, 10.84, -5.366], [-6.504, 6.504, -5.366], [2.168, 8.672, -3.833], [-2.168, 4.336, -3.833], [-2.168, 8.672, -3.833], [-6.504, 4.336, -3.833], [-6.504, 8.672, -3.833], [-4.336, 8.672, -2.3], [0.0, 0.0, -2.3], [0.0, 4.336, -2.3], [0.0, 8.672, -2.3], [-4.336, 4.336, -2.3], [-4.336, 10.84, -0.766], [0.0, 2.168, -0.766], [0.0, 6.504, -0.766], [0.0, 10.84, -0.766], [-4.336, 6.504, -0.766], [-2.168, 6.504, 0.766], [-2.168, 10.84, 0.766], [-6.504, 6.504, 0.766], [2.168, 6.504, 0.766], [-2.168, 2.168, 0.766], [-2.168, 8.672, 2.3], [-6.504, 4.336, 2.3], [-6.504, 8.672, 2.3], [2.168, 8.672, 2.3], [-2.168, 4.336, 2.3], [0.0, 4.336, 3.833], [0.0, 8.672, 3.833], [-4.336, 4.336, 3.833], [-4.336, 8.672, 3.833], [0.0, 0.0, 3.833], [0.0, 6.504, 5.366], [0.0, 10.84, 5.366], [-4.336, 6.504, 5.366], [-4.336, 10.84, 5.366], [0.0, 2.168, 5.366], [-6.502, 6.531, 6.887], [2.163, 6.532, 6.906], [-2.176, 2.153, 6.923], [-2.162, 6.449, 6.915], [-2.154, 10.822, 6.889], [-6.396, 4.35, 8.378], [-6.502, 8.699, 8.418], [-2.224, 8.639, 8.404], [2.178, 8.673, 8.494], [-2.156, 4.292, 8.507], [-4.197, 12.902, 9.887], [-0.089, 8.731, 9.946], [0.054, 4.268, 10.008], [-4.313, 4.481, 10.097], [-4.375, 8.649, 10.003], [-0.136, 6.489, 11.438], [0.389, 2.024, 11.461], [-0.178, 10.871, 11.524], [-3.976, 10.832, 11.516], [-4.588, 6.644, 11.76], [-2.073, 1.754, 12.505], [2.238, 6.505, 12.562], [-3.127, 7.598, 13.821], [-1.742, 10.49, 13.79], [-7.672, 6.262, 14.086], [-0.396, 6.242, 14.078], [-6.112, 9.045, 14.128], [1.081, 9.012, 14.181], [-4.688, 11.966, 14.167], [-1.738, 3.421, 14.188], [-4.673, 4.784, 14.206], [1.842, 6.917, 15.336], [-6.868, 4.067, 15.3], [-1.112, 1.158, 15.349], [-1.048, 8.366, 15.342], [-5.449, 6.919, 15.365], [0.379, 4.068, 15.344], [-3.948, 9.806, 15.365], [-3.938, 2.602, 15.422], [-2.522, 5.466, 15.398], [-1.775, 10.546, 16.571], [-3.25, 7.647, 16.577], [1.074, 9.088, 16.646], [-7.579, 6.211, 16.619], [-6.103, 9.106, 16.62], [-4.668, 11.979, 16.632], [-0.347, 6.229, 16.633], [-1.814, 3.317, 16.647], [-4.684, 4.754, 16.654], [-3.965, 2.587, 17.94], [-1.066, 1.149, 17.937], [-6.854, 4.037, 17.927], [-1.079, 8.377, 17.937], [1.822, 6.927, 17.943], [-3.943, 9.816, 17.924], [-2.511, 5.492, 17.945], [0.376, 4.04, 17.937], [-5.41, 6.93, 17.927], [-1.794, 10.544, 19.218], [1.102, 9.095, 19.231], [-4.678, 11.988, 19.22], [-3.235, 7.652, 19.219], [-0.346, 6.207, 19.235], [-6.125, 9.097, 19.221], [-4.688, 4.762, 19.231], [-1.786, 3.316, 19.232], [-7.573, 6.206, 19.224], [-3.957, 2.593, 20.509], [-1.067, 1.148, 20.505], [-6.847, 4.039, 20.507], [-1.068, 8.376, 20.506], [1.825, 6.929, 20.504], [-3.957, 9.821, 20.502], [-2.514, 5.481, 20.506], [0.38, 4.039, 20.509], [-5.404, 6.929, 20.503], [-1.786, 10.544, 21.849], [1.101, 9.096, 21.853], [-4.68, 11.989, 21.849], [-3.235, 7.651, 21.848], [-0.345, 6.208, 21.854], [-6.124, 9.094, 21.848], [-4.679, 4.761, 21.852], [-1.789, 3.316, 21.853], [-7.57, 6.209, 21.849], [-3.955, 9.822, 23.117], [-1.071, 8.373, 23.128], [1.827, 6.925, 23.118], [-5.4, 6.927, 23.123], [-2.514, 5.481, 23.132], [0.379, 4.042, 23.131], [-6.846, 4.037, 23.131], [-3.956, 2.597, 23.135], [-1.064, 1.153, 23.119], [-1.783, 10.546, 24.42], [1.087, 9.099, 24.42], [-4.666, 11.986, 24.413], [-3.229, 7.657, 24.417], [-0.343, 6.209, 24.425], [-6.124, 9.093, 24.418], [-4.686, 4.744, 24.432], [-1.786, 3.321, 24.428], [-7.57, 6.217, 24.417]]}}], "notes_on_the_results": {"notes": ["the chemical potentials given are in the middle of the range that the two crystals allow; the search could add or remove atoms at those, as if from a reservoir, and the interface energy includes what that gained; had the two crystals been their only source, with pure elements left over, the same cells would give about 2.3 J/m², or less if those elements reacted in turn", "the calculated gap is 0.2 to 0.4 eV narrower than the measured one"]}, "run_times": ["structure search with the learned potential PET-MAD, 4 runs (70 to 187 atoms): 362 to 787 s each on 16 vCPUs (AMD EPYC, Intel Xeon).", "r²SCAN relaxation in our DFT code (187 atoms): 439 s on 16 vCPUs (Intel Xeon).", "r²SCAN single point in our DFT code (187 atoms): 503 s on 60 vCPUs (AMD EPYC)."]}